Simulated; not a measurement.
{"material": "amorphous Ta₀.₆Si₀.₄O₂.₃ on monolayer MoTe₂", "family": "amorphous insulators on monolayer channels", "design": {"channel": "MoTe2", "host": "Ta", "guest": "Si", "share": 0.4, "nitrogen": 0}, "what": "one periodic stack of amorphous Ta₀.₆Si₀.₄O₂.₃ and monolayer MoTe₂, with two interfaces", "formula": "Mo12Ta26H8O103Si17Te24", "method": "A stack is periodic, with one perfect trigonal prismatic sheet of 12 formula units between the two faces of a film of the insulator. The film was melted and quenched alone by the learned potential PET-MAD, with every mass set to 25 u, and four hydrogens on each face, which extra anions balance (two H₂O in an oxide). Restraints kept it within 21 Å, the anions apart, and each hydrogen on an anion near its face. That potential, with D3's dispersion, laid the sheet on the film and set the stack's height. Then r²SCAN+rVV10 relaxed its atoms for up to about eight steps at Γ, and r²SCAN at one other k-point lined up the sheet and the film's middle by the potentials at their atoms. The insulator's edges are medians over 6 cells of the glass alone, which PET-MAD quenched and r²SCAN relaxed. They are from PBE0 with 1/ε∞ of exact exchange, in one snapshot of PET-MAD's zero-point and 300 K vibrations. The sheet is cut from the 2H crystal, as r²SCAN+rVV10 relaxes that. Its edges are the free sheet's in HSE06, each moved as spin–orbit coupling moves r²SCAN's. The code is our DFT code, but for the crystal, the spin–orbit shifts and the glass's ε∞, which are VASP's.", "check_against_measurements": {"summary": "This method failed its check, against 20 barriers for holes by photoemission on MoS₂ and WS₂ of one or more layers. A change of insulator was 1.31 eV off (root mean square), where 0.5 was allowed and predicting no change gives 1.28. The values were 1.0 eV off, and the worst, one each of TiO₂ and ZnO, 2.5 eV. Three changes of channel on silica were 0.95 eV off, against 0.57. Six conduction edges by internal photoemission were from 0.4 eV too low to 1.4 eV too high. These figures are from before hydrogen was tethered to the anions in the melt. The channel's gap, which the barrier for electrons subtracts, is unchecked, as are the density, the permittivity and the bonds.", "properties": {}}, "caveats": ["The barriers rest on the dipoles of the film's faces, which the potential and the assumed amount of hydrogen set, and the standard errors leave that out. The potential feels no long-range field, and nothing keeps a film unpolarised. So a stack's barriers are for the film's middle, between faces whose own can differ by 2 eV. An insulator that is grown on a sheet may meet it quite differently, and its screening of the sheet's gap isn't included.", "A stack has a gap if r²SCAN gives it over 0.3 eV at its one k-point. The others are averaged in, and the mean is unsound if they are the majority.", "By our own rule, a cell is partly crystallised if its cations' strongest Bragg peak is over half a perfect crystal's. Glassy ones have 0.15 to 0.4 of it, and some lie between.", "The hybrid's gaps of these glasses can miss those of real films by about 2 eV either way. Silica's is 9.9 eV against a measured 8.9 (Afanas'ev and Stesmans, 2000).", "The quick quench leaves defects in some films, such as molecules of water, or silicon with under four anions."], "this_stack": {"electron_barrier_ev": 0.945, "hole_barrier_ev": 4.067, "r2scan_gap_at_one_k_point_ev": 1.483}, "mean_of_all_stacks": {"electron_barrier_ev": 0.659, "hole_barrier_ev": 4.347, "percent_with_a_gap": 93.75}, "partly_crystallised": false, "strongest_bragg_peak_of_the_cations": 0.166, "closest_pair_across_without_hydrogen": {"atoms": "Te–O", "angstrom": 3.24}, "hydrogens_on_no_anion": 0, "oxygens_with_two_or_more_hydrogens": 0, "silicons_with_under_four_anions": 0, "quench_ps": 13.8, "structure_from_learned_potential": {"lattice_angstrom": [[12.271, 0.0, 0.0], [-6.135, 10.627, 0.0], [0.0, 0.0, 28.788]], "sites_fractional": [["Mo", 0.184, 0.6761, 0.0611], ["Te", 0.8502, 0.3427, 0.9991], ["Te", 0.8518, 0.3447, 0.1237], ["Mo", 0.3497, 0.0094, 0.0613], ["Te", 0.0174, 0.6767, 0.9987], ["Te", 0.0175, 0.6774, 0.1232], ["Mo", 0.1842, 0.1774, 0.0607], ["Te", 0.8509, 0.8434, 0.9984], ["Te", 0.8514, 0.8436, 0.1234], ["Mo", 0.3504, 0.5103, 0.0614], ["Te", 0.0171, 0.1766, 0.9985], ["Te", 0.0175, 0.1766, 0.1231], ["Mo", 0.5178, 0.8443, 0.0617], ["Te", 0.1844, 0.5098, 0.9987], ["Te", 0.1837, 0.5096, 0.124], ["Mo", 0.5172, 0.3431, 0.0606], ["Te", 0.1847, 0.0108, 0.9983], ["Te", 0.1839, 0.011, 0.1234], ["Mo", 0.6842, 0.6766, 0.0613], ["Te", 0.3509, 0.3444, 0.9984], ["Te", 0.3516, 0.3434, 0.1228], ["Mo", 0.8511, 0.0101, 0.061], ["Te", 0.5178, 0.6784, 0.9998], ["Te", 0.5174, 0.6765, 0.1237], ["Mo", 0.6849, 0.1767, 0.062], ["Te", 0.3508, 0.843, 0.999], ["Te", 0.3502, 0.8426, 0.1234], ["Mo", 0.8503, 0.5103, 0.061], ["Te", 0.5182, 0.1745, 0.9997], ["Te", 0.5164, 0.1766, 0.1235], ["Mo", 0.0181, 0.8444, 0.0608], ["Te", 0.6834, 0.5099, 0.9981], ["Te", 0.6832, 0.5091, 0.1232], ["Mo", 0.0179, 0.3436, 0.0611], ["Te", 0.684, 0.0103, 0.9991], ["Te", 0.6851, 0.0101, 0.1241], ["O", 0.2943, 0.1915, 0.5845], ["O", 0.0924, 0.0783, 0.6377], ["O", 0.459, 0.1448, 0.548], ["O", 0.0063, 0.0649, 0.8379], ["O", 0.3465, 0.9014, 0.4801], ["O", 0.0712, 0.6345, 0.7223], ["O", 0.0864, 0.4879, 0.6547], ["Si", 0.1956, 0.939, 0.2534], ["O", 0.0743, 0.2235, 0.5819], ["O", 0.9075, 0.7072, 0.7618], ["Ta", 0.8528, 0.485, 0.5431], ["Ta", 0.9264, 0.8948, 0.3949], ["Ta", 0.8816, 0.379, 0.446], ["Si", 0.642, 0.3307, 0.7872], ["Si", 0.0674, 0.5016, 0.7092], ["Ta", 0.3222, 0.9858, 0.5301], ["O", 0.829, 0.9411, 0.4357], ["Si", 0.1746, 0.3453, 0.7325], ["Ta", 0.6652, 0.4618, 0.6337], ["O", 0.4423, 0.2505, 0.9067], ["Si", 0.4299, 0.2584, 0.5599], ["O", 0.3129, 0.7907, 0.7506], ["O", 0.8457, 0.7125, 0.4538], ["O", 0.483, 0.7189, 0.3711], ["O", 0.376, 0.9001, 0.5745], ["O", 0.0631, 0.9825, 0.4365], ["O", 0.7461, 0.4694, 0.7698], ["O", 0.754, 0.7899, 0.3663], ["O", 0.3036, 0.1947, 0.6817], ["O", 0.5283, 0.3664, 0.5931], ["O", 0.2313, 0.573, 0.5809], ["O", 0.5008, 0.0407, 0.7394], ["O", 0.9367, 0.8726, 0.5972], ["O", 0.1536, 0.2134, 0.4697], ["O", 0.1989, 0.2894, 0.2171], ["O", 0.5843, 0.3611, 0.6851], ["Ta", 0.1423, 0.0178, 0.6924], ["Si", 0.269, 0.5632, 0.2797], ["O", 0.9837, 0.0239, 0.3497], ["O", 0.1682, 0.3143, 0.6773], ["Ta", 0.8903, 0.5589, 0.7283], ["O", 0.9207, 0.6555, 0.5678], ["O", 0.4837, 0.2298, 0.4174], ["O", 0.2461, 0.1868, 0.8471], ["O", 0.6582, 0.6497, 0.7246], ["O", 0.5187, 0.5688, 0.5274], ["Ta", 0.736, 0.9262, 0.4957], ["O", 0.4849, 0.6988, 0.6136], ["Ta", 0.6459, 0.8306, 0.3957], ["O", 0.4201, 0.719, 0.5287], ["Ta", 0.4375, 0.7533, 0.768], ["O", 0.4302, 0.3199, 0.5094], ["O", 0.0566, 0.0244, 0.5282], ["O", 0.0301, 0.3777, 0.4526], ["O", 0.8837, 0.496, 0.3996], ["O", 0.0587, 0.2343, 0.7604], ["O", 0.2713, 0.0974, 0.2536], ["Ta", 0.6787, 0.0816, 0.7523], ["O", 0.126, 0.7716, 0.4397], ["Ta", 0.9473, 0.0672, 0.7829], ["O", 0.4987, 0.5988, 0.8962], ["Ta", 0.9518, 0.6621, 0.428], ["Ta", 0.3536, 0.5487, 0.5472], ["O", 0.268, 0.6346, 0.3263], ["Ta", 0.5616, 0.6657, 0.6655], ["O", 0.2618, 0.0697, 0.4888], ["O", 0.7502, 0.7966, 0.5262], ["O", 0.8149, 0.8849, 0.7768], ["Ta", 0.4629, 0.355, 0.4467], ["Ta", 0.0394, 0.7924, 0.6012], ["Si", 0.331, 0.6577, 0.3782], ["O", 0.497, 0.2987, 0.768], ["O", 0.7019, 0.992, 0.3636], ["O", 0.223, 0.1705, 0.3382], ["O", 0.326, 0.4227, 0.5938], ["O", 0.4005, 0.8684, 0.8242], ["O", 0.4526, 0.6842, 0.7135], ["O", 0.9179, 0.4147, 0.7242], ["O", 0.1647, 0.8992, 0.5598], ["O", 0.316, 0.9833, 0.4013], ["O", 0.6423, 0.973, 0.4448], ["Si", 0.6789, 0.0755, 0.4022], ["O", 0.4531, 0.4783, 0.6786], ["Ta", 0.3569, 0.9626, 0.7733], ["O", 0.0968, 0.2613, 0.3848], ["O", 0.6895, 0.2361, 0.7694], ["Ta", 0.425, 0.3388, 0.7129], ["O", 0.0729, 0.2289, 0.295], ["Si", 0.5075, 0.5718, 0.8412], ["O", 0.5919, 0.9023, 0.7676], ["O", 0.6879, 0.8395, 0.6732], ["O", 0.2587, 0.5282, 0.4064], ["O", 0.0786, 0.8613, 0.6649], ["O", 0.6003, 0.5124, 0.4408], ["Si", 0.1088, 0.5602, 0.6055], ["O", 0.3185, 0.7691, 0.4028], ["Si", 0.2752, 0.8546, 0.4301], ["O", 0.0306, 0.0149, 0.7344], ["O", 0.0573, 0.8672, 0.2296], ["O", 0.6187, 0.9409, 0.5358], ["O", 0.6188, 0.7483, 0.4544], ["O", 0.8673, 0.0516, 0.5276], ["O", 0.3859, 0.0835, 0.8195], ["O", 0.9926, 0.4817, 0.5697], ["Si", 0.1325, 0.0751, 0.4807], ["O", 0.558, 0.0819, 0.3844], ["O", 0.2847, 0.8926, 0.2295], ["O", 0.3416, 0.3696, 0.417], ["O", 0.6592, 0.6123, 0.6288], ["O", 0.3057, 0.3573, 0.7515], ["O", 0.9657, 0.7687, 0.3756], ["Ta", 0.2101, 0.2666, 0.6196], ["O", 0.2436, 0.9868, 0.7368], ["O", 0.7232, 0.529, 0.5214], ["Si", 0.091, 0.1718, 0.3436], ["O", 0.6568, 0.6437, 0.8261], ["O", 0.1911, 0.9384, 0.3107], ["O", 0.7872, 0.3342, 0.5007], ["O", 0.6062, 0.3142, 0.8411], ["O", 0.9485, 0.5543, 0.481], ["Si", 0.4433, 0.1071, 0.3847], ["Ta", 0.9657, 0.0348, 0.5805], ["O", 0.7866, 0.2188, 0.415], ["Ta", 0.1822, 0.3661, 0.4387], ["Si", 0.7159, 0.9743, 0.6527], ["O", 0.744, 0.0779, 0.6947], ["O", 0.8365, 0.0309, 0.6199], ["Ta", 0.6702, 0.6339, 0.4955], ["Si", 0.2787, 0.0943, 0.3118], ["O", 0.1196, 0.6949, 0.6163], ["Ta", 0.7616, 0.7173, 0.7737], ["O", 0.2619, 0.4552, 0.4968], ["Si", 0.1726, 0.3459, 0.264], ["Ta", 0.4166, 0.2521, 0.8413], ["O", 0.4409, 0.6378, 0.8121], ["O", 0.5881, 0.9497, 0.6283], ["O", 0.811, 0.1032, 0.791], ["O", 0.7563, 0.4065, 0.5974], ["O", 0.1351, 0.4569, 0.2544], ["O", 0.4165, 0.1406, 0.3328], ["O", 0.164, 0.4724, 0.738], ["O", 0.8289, 0.5636, 0.6713], ["Ta", 0.4902, 0.8439, 0.5767], ["O", 0.3055, 0.452, 0.29], ["O", 0.3488, 0.6711, 0.2406], ["O", 0.4475, 0.4233, 0.8348], ["H", 0.265, 0.8063, 0.2319], ["H", 0.4229, 0.7443, 0.2521], ["H", 0.9898, 0.8569, 0.2495], ["H", 0.2153, 0.2209, 0.2223], ["H", 0.1522, 0.1388, 0.8473], ["H", 0.4477, 0.9126, 0.8513], ["H", 0.4606, 0.5224, 0.9141], ["H", 0.5305, 0.2823, 0.9124]]}, "structure_after_r2scan": {"lattice_angstrom": [[12.271, 0.0, 0.0], [-6.135, 10.627, 0.0], [0.0, 0.0, 28.788]], "sites_fractional": [["Mo", 0.2439, 0.7232, 0.0607], ["Te", 0.9081, 0.3909, 0.9978], ["Te", 0.9091, 0.3907, 0.1238], ["Mo", 0.4044, 0.0546, 0.061], ["Te", 0.0746, 0.7237, 0.9994], ["Te", 0.0751, 0.7232, 0.1224], ["Mo", 0.2426, 0.2235, 0.0605], ["Te", 0.908, 0.8893, 0.9977], ["Te", 0.9072, 0.8913, 0.1233], ["Mo", 0.4061, 0.5567, 0.061], ["Te", 0.0745, 0.2239, 0.9983], ["Te", 0.0723, 0.2228, 0.1213], ["Mo", 0.5754, 0.8941, 0.0609], ["Te", 0.2422, 0.5578, 0.9975], ["Te", 0.2409, 0.5565, 0.1238], ["Mo", 0.5756, 0.3937, 0.0608], ["Te", 0.2396, 0.0558, 0.9979], ["Te", 0.2405, 0.0579, 0.1238], ["Mo", 0.7436, 0.7237, 0.061], ["Te", 0.4083, 0.392, 0.9985], ["Te", 0.4082, 0.3909, 0.1233], ["Mo", 0.9046, 0.0544, 0.0598], ["Te", 0.576, 0.726, 0.9997], ["Te", 0.575, 0.7248, 0.1228], ["Mo", 0.7452, 0.2238, 0.061], ["Te", 0.4079, 0.8909, 0.998], ["Te", 0.4082, 0.8905, 0.1236], ["Mo", 0.9053, 0.5545, 0.0609], ["Te", 0.5761, 0.2237, 0.0005], ["Te", 0.575, 0.224, 0.1224], ["Mo", 0.0744, 0.8926, 0.0612], ["Te", 0.7415, 0.5575, 0.9978], ["Te", 0.7413, 0.5572, 0.1239], ["Mo", 0.0751, 0.3933, 0.0602], ["Te", 0.7408, 0.0573, 0.9974], ["Te", 0.7424, 0.0574, 0.1237], ["O", 0.2808, 0.1827, 0.5835], ["O", 0.0804, 0.0661, 0.6365], ["O", 0.446, 0.1336, 0.5484], ["O", 0.992, 0.0519, 0.8368], ["O", 0.3337, 0.8912, 0.4801], ["O", 0.0562, 0.6235, 0.7238], ["O", 0.0766, 0.4826, 0.6558], ["Si", 0.1701, 0.9264, 0.2537], ["O", 0.0616, 0.2145, 0.5829], ["O", 0.8895, 0.6906, 0.7644], ["Ta", 0.8403, 0.4732, 0.5448], ["Ta", 0.9156, 0.8906, 0.3942], ["Ta", 0.8673, 0.3693, 0.4471], ["Si", 0.6248, 0.3107, 0.7865], ["Si", 0.0551, 0.4928, 0.7104], ["Ta", 0.3088, 0.9748, 0.5304], ["O", 0.8163, 0.9325, 0.4358], ["Si", 0.1617, 0.3353, 0.7331], ["Ta", 0.6508, 0.4473, 0.6346], ["O", 0.4142, 0.2167, 0.9062], ["Si", 0.4168, 0.2478, 0.5593], ["O", 0.2963, 0.7724, 0.7486], ["O", 0.8322, 0.7019, 0.4573], ["O", 0.4685, 0.7096, 0.374], ["O", 0.3626, 0.8889, 0.5746], ["O", 0.0509, 0.976, 0.4364], ["O", 0.7287, 0.4499, 0.7695], ["O", 0.7427, 0.7834, 0.3665], ["O", 0.2887, 0.1838, 0.6804], ["O", 0.5154, 0.355, 0.5927], ["O", 0.2228, 0.5706, 0.582], ["O", 0.4847, 0.0218, 0.7384], ["O", 0.9224, 0.8632, 0.5958], ["O", 0.1469, 0.2078, 0.4695], ["O", 0.2189, 0.2874, 0.2199], ["O", 0.569, 0.3429, 0.685], ["Ta", 0.128, 0.0054, 0.6922], ["Si", 0.2738, 0.5581, 0.28], ["O", 0.9737, 0.0203, 0.3494], ["O", 0.1536, 0.303, 0.6779], ["Ta", 0.8746, 0.5453, 0.7299], ["O", 0.9072, 0.6436, 0.57], ["O", 0.4646, 0.2215, 0.4149], ["O", 0.2316, 0.1707, 0.8409], ["O", 0.6448, 0.6385, 0.7238], ["O", 0.5029, 0.5554, 0.5264], ["Ta", 0.7209, 0.9129, 0.4965], ["O", 0.4741, 0.6846, 0.6115], ["Ta", 0.6332, 0.8212, 0.3964], ["O", 0.4095, 0.7107, 0.5275], ["Ta", 0.4197, 0.7339, 0.7662], ["O", 0.4184, 0.3086, 0.5085], ["O", 0.0456, 0.018, 0.528], ["O", 0.0146, 0.3655, 0.4529], ["O", 0.8699, 0.4874, 0.4013], ["O", 0.0444, 0.2255, 0.761], ["O", 0.2574, 0.0852, 0.2546], ["Ta", 0.6623, 0.0623, 0.752], ["O", 0.1108, 0.7622, 0.4419], ["Ta", 0.932, 0.057, 0.7826], ["O", 0.4764, 0.5941, 0.8943], ["Ta", 0.9368, 0.6529, 0.4295], ["Ta", 0.3416, 0.5408, 0.5478], ["O", 0.2576, 0.6254, 0.3258], ["Ta", 0.5506, 0.6533, 0.6645], ["O", 0.249, 0.0588, 0.489], ["O", 0.7333, 0.7842, 0.5286], ["O", 0.8033, 0.8744, 0.7747], ["Ta", 0.4513, 0.3485, 0.4462], ["Ta", 0.0251, 0.7834, 0.6018], ["Si", 0.3157, 0.6505, 0.3781], ["O", 0.4815, 0.2825, 0.7674], ["O", 0.6867, 0.9831, 0.3653], ["O", 0.2162, 0.1607, 0.3409], ["O", 0.3117, 0.4134, 0.5943], ["O", 0.3855, 0.8486, 0.8219], ["O", 0.4378, 0.6687, 0.7106], ["O", 0.9062, 0.4028, 0.7249], ["O", 0.1512, 0.8907, 0.5607], ["O", 0.296, 0.9743, 0.4024], ["O", 0.6271, 0.9601, 0.4464], ["Si", 0.6622, 0.0642, 0.4045], ["O", 0.4435, 0.4645, 0.6779], ["Ta", 0.3406, 0.9446, 0.7723], ["O", 0.0898, 0.2558, 0.3848], ["O", 0.6723, 0.2175, 0.7675], ["Ta", 0.4111, 0.3247, 0.7131], ["O", 0.0748, 0.2247, 0.2943], ["Si", 0.4898, 0.5567, 0.8416], ["O", 0.5765, 0.8816, 0.7649], ["O", 0.6774, 0.8264, 0.6719], ["O", 0.241, 0.5229, 0.4076], ["O", 0.0549, 0.8459, 0.6661], ["O", 0.5948, 0.5021, 0.4421], ["Si", 0.0991, 0.5553, 0.6067], ["O", 0.3014, 0.7624, 0.4013], ["Si", 0.2591, 0.8457, 0.4305], ["O", 0.0195, 0.0085, 0.7337], ["O", 0.0351, 0.8664, 0.2285], ["O", 0.6073, 0.9325, 0.5374], ["O", 0.6096, 0.7387, 0.4554], ["O", 0.8543, 0.0402, 0.5267], ["O", 0.3718, 0.0649, 0.8181], ["O", 0.9825, 0.4743, 0.5712], ["Si", 0.1222, 0.0683, 0.4806], ["O", 0.5379, 0.0663, 0.3888], ["O", 0.2469, 0.8624, 0.233], ["O", 0.3345, 0.3753, 0.4189], ["O", 0.6486, 0.6, 0.6281], ["O", 0.2934, 0.3469, 0.7511], ["O", 0.9513, 0.7608, 0.3778], ["Ta", 0.198, 0.2566, 0.6202], ["O", 0.2322, 0.9745, 0.7342], ["O", 0.7109, 0.519, 0.5244], ["Si", 0.0862, 0.1671, 0.3434], ["O", 0.6395, 0.6315, 0.8255], ["O", 0.1678, 0.9264, 0.3114], ["O", 0.7753, 0.3234, 0.5027], ["O", 0.5898, 0.2916, 0.8404], ["O", 0.9339, 0.5437, 0.4827], ["Si", 0.4256, 0.0947, 0.3849], ["Ta", 0.9532, 0.0262, 0.5802], ["O", 0.7689, 0.2078, 0.4168], ["Ta", 0.1703, 0.3605, 0.4389], ["Si", 0.7026, 0.9613, 0.6525], ["O", 0.734, 0.0632, 0.6952], ["O", 0.8213, 0.0199, 0.6186], ["Ta", 0.6588, 0.623, 0.4969], ["Si", 0.2643, 0.0802, 0.3123], ["O", 0.1099, 0.69, 0.6171], ["Ta", 0.7457, 0.7057, 0.7739], ["O", 0.2458, 0.4474, 0.4983], ["Si", 0.1817, 0.3416, 0.2643], ["Ta", 0.4025, 0.2348, 0.8419], ["O", 0.421, 0.6151, 0.809], ["O", 0.5722, 0.9349, 0.6296], ["O", 0.7919, 0.0865, 0.7924], ["O", 0.7432, 0.3924, 0.5987], ["O", 0.1452, 0.4518, 0.2522], ["O", 0.4027, 0.1205, 0.3316], ["O", 0.1536, 0.4642, 0.7386], ["O", 0.8129, 0.549, 0.6726], ["Ta", 0.4767, 0.8322, 0.5768], ["O", 0.3067, 0.4464, 0.2944], ["O", 0.3687, 0.6652, 0.2442], ["O", 0.4383, 0.4085, 0.8371], ["H", 0.2039, 0.7946, 0.211], ["H", 0.3994, 0.7517, 0.2524], ["H", 0.9717, 0.8833, 0.2401], ["H", 0.2306, 0.2156, 0.2248], ["H", 0.138, 0.1234, 0.8421], ["H", 0.4255, 0.8853, 0.8511], ["H", 0.4613, 0.5323, 0.9178], ["H", 0.4957, 0.2361, 0.9182]]}, "definitions": "The barrier for holes is the channel's valence edge less the insulator's, and that for electrons is the insulator's conduction edge less the channel's. By our own rule, the glass's valence edge passes over one filled level for every 20 anions, which in oxides usually puts it 0.2 to 0.7 eV under the highest, and with nitrogen can put it further. Its conduction edge passes over up to as many empty levels that are spread over fewer than ten atoms.", "run_times": ["r²SCAN and HSE06 on the channel in our DFT code, 2 runs (3 to 12 atoms): 17 to 235 s each on 16 vCPUs (AMD EPYC, Intel Xeon).", "melt, quench and vibrations of the glass with PET-MAD, 6 runs (99 atoms): 1,942 to 2,043 s each on 4 vCPUs (AMD EPYC).", "r²SCAN relaxation of the glass in our DFT code, 6 runs (99 atoms): 217 to 488 s each on 16 vCPUs (AMD EPYC, Intel Xeon).", "levels of the glass in our DFT code, once with HSE06 and twice with dielectric-dependent PBE0, 6 runs (99 atoms): 219 to 528 s each on 16 vCPUs (AMD EPYC, Intel Xeon).", "melt and quench of the film with PET-MAD, 16 runs (154 atoms): 1,973 to 4,379 s each on 4 vCPUs (AMD EPYC).", "relaxation of the sheet on the film with PET-MAD and D3, 16 runs (190 atoms): 399 to 1,083 s each on 4 vCPUs (AMD EPYC).", "r²SCAN+rVV10 relaxation of the stack in our DFT code, 16 runs (190 atoms): 108 to 1,097 s each on 16 vCPUs (AMD EPYC, Intel Xeon)."]}